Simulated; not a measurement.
{"formula": "InRh4Te8", "space_group": "F-43m", "property": "electric field gradients and quadrupole couplings", "method": {"name": "r²SCAN+rVV10", "program": "dft", "known_error": "In our tests on 74 crystals, 83 quadrupole couplings of various elements lay typically 10% from the measured ones, and within 25% four times in five, though small ones can be far off."}, "notes": ["The gradients are for atoms at rest. Vzz is the tensor's principal value of largest size. A site's number counts its element's sites in the structure's order.", "Spin–orbit coupling is left out, which can move the gradients at and beside In and Te. In our tests it moved some heavy elements' by next to nothing, and Bi's in Bi₂Se₃ by over half."], "caution": "Some of these results are doubtful; see the notes after them.", "structure": {"cell": {"a": 11.302}, "sites": [["In", "4a", 0, 0, 0], ["Rh", "16e", 0.3781, 0.3781, 0.3781], ["Te", "16e", 0.1419, 0.1419, 0.1419], ["Te", "16e", 0.6104, 0.6104, 0.6104]], "relaxed_in": "r²SCAN+rVV10", "starting_structure": "a calculated one from the Alexandria database"}, "values": {"sites": {"In": {"Vzz_1e21_V_per_m2": 0.0}, "Rh": {"Vzz_1e21_V_per_m2": -2.62, "asymmetry": 0.0, "Vzz_axis": "along ⟨111⟩"}, "Te1": {"Vzz_1e21_V_per_m2": 19.7, "asymmetry": 0.0}, "Te2": {"Vzz_1e21_V_per_m2": -6.46, "asymmetry": 0.0}}}, "ground_state": {"method": "r²SCAN+rVV10", "program": "dft", "energy_above_hull_meV_per_atom": 75, "magnetic_order": "none"}, "notes_on_the_results": {"notes": ["Among the atoms of Rh, Vzz lies along 4 different directions.", "By Löwdin's projections, Rh's d orbitals hold 8.36 electrons, and dxy + dx²−y² − (dxz + dyz)/2 − dz² is +0.02, with z along the axis of Vzz. These counts move charge from anions to cations, so they compare only between sites with like neighbours, and to about 0.03 electron. A positive imbalance makes Vzz more positive, but uneven p orbitals, which aren't counted, often outweigh it.", "At Te1 and Te2, a coarser mesh of k-points may change the gradient by up to a quarter, or by 0.04 × 10²¹ V/m² where it is small.", "The remaining notes are on the crystal's structure and ground state.", "Spin–orbit coupling takes the ground state's density of states at the Fermi level from 0.50 to 0.34 per eV per atom. So large a change may come from a sharp peak, and is then unreliable."]}, "run_times": {"this_property": ["r²SCAN+rVV10 single point with electric field gradients (13 atoms, 8×8×8 k-mesh): 13 s on 16 vCPUs (AMD EPYC).", "r²SCAN+rVV10 single point with electric field gradients (13 atoms, 7×7×7 k-mesh): 60 s on 4 vCPUs (Intel Xeon).", "r²SCAN+rVV10 single point (13 atoms, 7×7×7 k-mesh): 61 s on 4 vCPUs (Intel Xeon).", "Together these used 12 vCPU-minutes."]}}